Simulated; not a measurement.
{"formula": "InBF4", "space_group": "Pmn2_1", "property": "relaxed structure and formation energy", "method": {"name": "r²SCAN", "program": "dft", "known_error": "On oxides and halides in our tests, it missed measured formation enthalpies by 0.07 eV per atom and volumes by 1% on average. Its competing phases and elements may have used any of our builds. Put on one zero, their energies agreed within 0.13 meV per atom in nine of ten, but about one magnetic run in fifty ended in another state."}, "notes": ["The hull is built from a list of measured and predicted phases of these elements, in the same method. Most of those were relaxed by a learned potential and then loosely by DFT, which in a few left the potential's cell as it was.", "A label such as F1 counts that element's sites, in the structure's order.", "The gap of a halide in r²SCAN is typically 25 to 35% too narrow, by our tests."], "caution": "Some of these results are doubtful; see the notes after them.", "values": {"formation_energy_eV_per_atom": -2.711, "energy_above_hull_meV_per_atom": 16, "cohesive_energy_eV_per_atom": 4.73, "band_gap_eV": 4.66, "gap_is_direct": false, "least_direct_gap_eV": 4.72, "density_g_per_cm3": 3.3, "volume_Å3_per_atom": 16.92, "magnetic_order": "none", "dimensions_of_bonding": 3, "is_polar": true, "nearest_neighbours_Å": {"B–F": 1.4, "In–F": 2.49}, "neighbours": {"In": "4 F (1 at 2.49, 2 at 2.73 and 1 at 2.74 Å) [InF₄, all to one side, with angles of 71, 73, 80 and 141°; 1 more F at 3.12 Å]", "B": "4 F (3 at 1.40 and 1 at 1.41 Å)", "F1": "1 B at 1.40 Å and 1 In at 2.74 Å (B–F–In 118°)", "F2": "1 B at 1.41 Å and 1 In at 2.49 Å (B–F–In 152°)", "F3": "1 B at 1.40 Å and 1 In at 2.73 Å (B–F–In 125°)"}, "lowest_mixture_of_other_formulas": [{"formula": "BF3", "space_group": "P2_1/c", "share_of_atoms": 0.667, "formation_energy_eV_per_atom": -2.998, "structure_is_from": "the Materials Project"}, {"formula": "InF2", "space_group": "C2/c", "share_of_atoms": 0.25, "formation_energy_eV_per_atom": -2.498, "structure_is_from": "Alexandria"}, {"formula": "In", "share_of_atoms": 0.083}], "energy_above_that_mixture_meV_per_atom": -87}, "measured": ["Measured on InBF4 (Pnma): volume 16.09 Å³/atom (diffraction)."], "structure": {"cell": {"a": 7.422, "b": 4.93, "c": 5.549}, "sites": [["In", "2a", 0, 0.2851, 0], ["B", "2a", 0, 0.7568, 0.5025], ["F", "2a", 0, 0.4744, 0.5361], ["F", "2a", 0, 0.8783, 0.7328], ["F", "4b", 0.1533, 0.8361, 0.3737]], "relaxed_in": "r²SCAN", "before_relaxation": {"source": "a calculated one from the Alexandria database", "space_group": "Pmn2_1", "cell": {"a": 7.797, "b": 5.15, "c": 5.496}, "sites": [["In", "2a", 0, 0.2142, 0], ["B", "2a", 0, 0.6951, 0.4961], ["F", "2a", 0, 0.4195, 0.489], ["F", "2a", 0, 0.7731, 0.7448], ["F", "4b", 0.1477, 0.793, 0.3766]]}}, "notes_on_the_results": {"notes": ["DFT reaches this structure both by itself and after a learned potential has taken the relaxation's first steps. No distortion of lower symmetry was looked for, except any that an order of spins or orbitals brings, so the crystal may be unstable against one.", "The crystal's relaxation moved far from the starting structure.", "Through its 4 F, In shares corners with 4 B. Through its 4 F, B shares corners with 4 In.", "The formation energy is relative to tetragonal In, α-rhombohedral B and F₂ molecules.", "The crystal lies 16 meV per atom above another structure of this formula, a measured one (COD 1511123) in space group Pnma. That structure has a formation energy of −2.727 eV per atom and 15.4 Å³ per atom, and is listed with 24 atoms in its primitive cell. On its own mesh of k-points, that structure's gap is 4.8 eV in r²SCAN.", "No moments survive from a start with parallel spins.", "The band gap is indirect, from the zone-boundary point k = (0.5, 0, 0.5) to a point near k = (0.41, 0.5, 0). The least direct gap lies at the zone-boundary point k = (0.5, 0, 0.5). Here k is in the reciprocal axes of the conventional cell."]}, "run_times": {"relaxation_and_ground_state": ["The learned potential PET-MAD, first guess at the structure, which DFT may not use (12 atoms): 11 s on 4 vCPUs (Intel Xeon).", "r²SCAN single point, 2 runs (12 atoms, spin-polarised): 14 s (48 k-points) and 17 s (54 k-points) on 4 vCPUs (AMD EPYC).", "r²SCAN relaxation, 2 runs (12 atoms): 18 s (36 k-points, 9 steps) and 31 s (48 k-points, 10 steps) on 4 vCPUs (AMD EPYC).", "r²SCAN relaxation (12 atoms, 200 k-points, 2 steps): 9 s on 16 vCPUs (AMD EPYC).", "r²SCAN single point with band energies, 4 runs (12 atoms, 54 k-points): from 10 s (bands at 5 k-points) to 20 s (bands at 74 k-points) on 4 vCPUs (AMD EPYC), summing to 54 s.", "Together these used 12 vCPU-minutes."]}}